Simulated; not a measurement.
{"formula": "AlN", "space_group": "P6_3mc", "property": "point defect", "of": {"defect": "O on N's site", "site": ["N", "2b", "1/3", "2/3", 0.0605]}, "method": {"name": "DD-RSH-CAM supercell at one k-point, with the atoms held where r²SCAN left them after a search in PBEsol, and corrected for its size", "program": "VASP 6.6.1, with our DFT code for the band gap and the permittivities, and pydefect 0.10.1 for the correction", "known_error": "Seventeen donors' levels were 0.19 eV from measured ones on average, but the six deeper than 0.1 eV were 0.4 off and the worst 1.7."}, "notes": ["Charges from +1 to −1 were calculated, in a supercell of 96 atoms whose images lie 10.0 Å apart. There, at one mean-value k-point, away from Γ, VASP relaxed eleven defect structures with PBEsol, and then, with r²SCAN, the best at each charge that the defect held. A relaxation stops, often at its first step in the second functional, once it is predicted to gain under 4 meV more in the first or 8 meV in the second, and that gain is counted. One that runs out of steps may have up to 50 meV left. The size correction (after Kumagai and Oba) uses a static permittivity of 7.9 to 8.5 by axis. Of two sites it is on the one that is lowest at a charge of +1, by 0.04 eV in PBEsol. Its other charges were started only there, and on another site its levels may differ.", "Only the nearest neighbours are listed, so longer bonds may be left out.", "The remaining notes are on the crystal's structure and ground state.", "A crystal with this formula and space group has been made, but this one began from another, predicted structure, and needn't have the same arrangement of atoms.", "The gap in r²SCAN is typically 20 to 30% too narrow, by our tests."], "caution": "Some of these results are doubtful; see the notes after them.", "structure": {"cell": {"a": 3.097, "c": 10.034}, "sites": [["Al", "2a", 0, 0, 0], ["Al", "2b", "1/3", "2/3", 0.2489], ["N", "2a", 0, 0, 0.3105], ["N", "2b", "1/3", "2/3", 0.0605]], "relaxed_in": "r²SCAN", "starting_structure": "a calculated one from the Open Quantum Materials Database"}, "values": {"host_band_gap_eV": 6.33, "stable_charges": null, "transition_levels": [{"charges": "+1/-1", "above_valence_band_eV": null, "below_conduction_band_eV": null}]}, "ground_state": {"method": "r²SCAN", "program": "our DFT code", "energy_above_hull_meV_per_atom": 13, "magnetic_order": "none"}, "notes_on_the_results": {"notes": ["VASP then ran DD-RSH-CAM on two of the defect's structures and on the perfect cell, with the atoms held. Those are the states that were stable in r²SCAN or might become so, and the hybrid hasn't tested any other charge. The valence-band top is the perfect cell's highest level, moved by r²SCAN's step from its k-point to the true top, and the gap of 6.3 eV is DD-RSH-CAM's by our DFT code. DD-RSH-CAM's share of exact exchange falls from 100% at short range to 24% at long range, which is the inverse of the crystal's electronic permittivity, and is half way between at 0.3 Å.", "As the Fermi level rises through the gap, the defect's charge seems to go from +1 to −1. (+1/−1) isn't settled: at a charge of 0, the search for a trapped electron found only one that has at most a quarter of its orbital on any one atom, and whose depth this method can't give. Whatever that state's energy, the charges +1 and −1 cross 5.83 eV above the valence-band top and 0.50 eV below the conduction-band bottom, so the donor level is at least that deep. The charge of −1 may not be stable at all, since the state at a charge of 0 may lie lower.", "Counting from the valence-band top, the study from r²SCAN's energies, in HSE06's gap of 5.3 eV, has (+1/−1) unsettled at 5.21 eV. Not all of that study's levels are settled.", "At a charge of +1, it has 4 Al at 1.95 Å, where N had 4 Al at 1.89 Å. At a charge of −1, it has 3 Al at 1.88 Å, where N had 4 Al at 1.89 Å (of which 1 Al is now 2.52 Å away).", "The remaining notes are on the crystal's structure and ground state.", "The crystal lies 13 meV per atom above another structure of this formula, a measured one (COD 9008860) in space group P6_3mc too but with its atoms arranged differently."]}, "run_times": {"this_property": ["Our DFT code, r²SCAN DFPT permittivity and Born charges with their ground state (8 atoms, 192 k-points, further k-points of its own for the field's response): 13 s on 4 vCPUs (AMD EPYC).", "Our DFT code, RPA@r²SCAN dielectric matrix at one q-point with its ground state (8 atoms, 9 k-points, 748 empty bands, 150 eV screening cutoff): 13 s on 4 vCPUs (AMD EPYC).", "Our DFT code, DD-RSH-CAM single point (8 atoms, 72 k-points): 6 s on 16 vCPUs (AMD EPYC).", "Our DFT code, r²SCAN single point (8 atoms, 192 k-points): 7 s on 4 vCPUs (AMD EPYC).", "Our DFT code, HSE06 single point (8 atoms, 72 k-points): 8 s on 16 vCPUs (AMD EPYC).", "Our DFT code, r²SCAN single point with band energies (8 atoms, 300 k-points, bands at 4 k-points): 7 s on 4 vCPUs (AMD EPYC).", "Our DFT code, r²SCAN DFPT Γ-point phonons, permittivity and Born charges with their ground state (8 atoms, 192 k-points, further k-points of its own for the field's response): 11 s on 16 vCPUs (AMD EPYC).", "pydefect, finite-size charge corrections, 15 runs: 2 to 3 s each on 4 vCPUs (AMD EPYC), summing to 34 s.", "Its runs, timed or not, include those on the perfect crystal, and the semilocal search for the defect's structures."]}}